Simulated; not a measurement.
{"formula": "Ag2SiP2", "space_group": "I-42d", "property": "band gap", "method": {"name": "HSE06, without phonons or spin–orbit coupling, but for the values that name the coupling", "program": "dft", "known_error": "In our tests on 80 compounds of Cu or Ag, HSE06 missed the measured gap by 0.35 eV on average, and was usually too narrow."}, "notes": ["Coordinates of k are in the reciprocal axes of the conventional cell."], "structure": {"cell": {"a": 6.562, "c": 8.524}, "sites": [["Ag", "8d", 0.4483, 0.25, 0.125], ["Si", "4a", 0, 0, 0], ["P", "8d", 0.8302, 0.25, 0.125]], "relaxed_in": "r²SCAN", "starting_structure": "a calculated one from the Materials Project"}, "values": {"band_gap_eV": 0.63, "gap_type": "direct", "valence_top_at": "Γ", "conduction_bottom_at": "Γ", "least_direct_gap_eV": 0.63, "band_gap_with_spin_orbit_eV": 0.62}, "ground_state": {"method": "r²SCAN", "program": "dft", "energy_above_hull_meV_per_atom": 0, "band_gap_eV": 0.36, "magnetic_order": "none"}, "notes_on_the_results": {"notes": ["The conduction bands are as low at a point near k = (0, 0, 0.14), to within 0.01 eV.", "The gap with spin–orbit coupling is HSE06's, less the 0.01 eV that the coupling takes from the gap in r²SCAN on this structure."]}, "run_times": {"this_property": ["HSE06 single point with band energies (10 atoms, 5×5×5 k-mesh, bands at 3 k-points): 49 s on 16 vCPUs (AMD EPYC).", "r²SCAN+SOC single point with band energies (10 atoms, 72 k-points, with a search for the band edges over many further k-points): 21 s on 16 vCPUs (AMD EPYC).", "Together these used 19 vCPU-minutes.", "Of these, the runs added for a study of the band edges with spin–orbit coupling (methods run: r²SCAN+SOC) used 5.6 vCPU-minutes.", "A calculation may also rest on runs that weren't added for it."]}}